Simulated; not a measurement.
{"formula": "Y2ScCu", "space_group": "Imm2", "property": "relaxed structure and formation energy", "method": {"name": "r²SCAN", "program": "dft", "known_error": "On alloys and other crystals with few anions or none in our tests, it missed measured formation enthalpies by 0.05 eV per atom and volumes by 1.5% on average. Its competing phases and elements may have used any of our builds. Put on one zero, their energies agreed within 0.13 meV per atom in nine of ten, but about one magnetic run in fifty ended in another state."}, "notes": ["A learned potential took the relaxation's first steps, and DFT finished it. No distortion of lower symmetry was looked for, except any that an order of spins or orbitals brings, so the crystal may be unstable against one.", "The hull is built from a list of measured and predicted phases of these elements, in the same method. Most of those were relaxed by a learned potential and then loosely by DFT, which in a few left the potential's cell as it was.", "In our tests the cohesive energies of 22 transition metals missed by 0.4 eV per atom on average, and a compound carries its elements' errors in proportion.", "The states at the Fermi level are averaged over about 0.1 eV.", "A label such as Y1 counts that element's sites, in the structure's order.", "The formation energy is relative to hcp Y (ferromagnetic in r²SCAN, unlike the real metal; the moments lower that metal by about 40 meV per Y atom), hcp Sc (ferromagnetic in r²SCAN, unlike the real metal; the moments lower that metal by about 40 meV per Sc atom) and fcc Cu.", "Our list of phases has no other structure of this formula, so none was compared."], "structure": {"cell": {"a": 3.522, "b": 5.147, "c": 10.989}, "sites": [["Y", "2a", 0, 0, 0], ["Y", "2b", 0, 0.5, 0.2053], ["Sc", "2a", 0, 0, 0.4035], ["Cu", "2b", 0, 0.5, 0.7181]], "relaxed_in": "r²SCAN", "before_relaxation": {"source": "a calculated one from the Alexandria database", "space_group": "Imm2", "cell": {"a": 3.529, "b": 5.163, "c": 10.938}, "sites": [["Y", "2a", 0, 0, 0], ["Y", "2b", 0, 0.5, 0.2099], ["Sc", "2a", 0, 0, 0.4118], ["Cu", "2b", 0, 0.5, 0.7229]]}}, "values": {"formation_energy_eV_per_atom": -0.058, "energy_above_hull_meV_per_atom": 80, "cohesive_energy_eV_per_atom": 4.1, "band_gap_eV": 0.0, "states_at_fermi_level_per_eV_per_atom": 1.11, "unenhanced_sommerfeld_coefficient_mJ_per_K2_per_mol_of_atoms": 2.62, "density_g_per_cm3": 4.77, "volume_Å3_per_atom": 24.9, "magnetic_order": "none", "dimensions_of_bonding": 3, "is_polar": true, "nearest_neighbours_Å": {"Sc–Cu": 2.69, "Y–Cu": 2.97}, "neighbours": {"Y1": "2 Cu at 2.97 Å (73° apart), 4 Sc at 3.29 Å and 6 Y (2 at 3.42, 2 at 3.52 and 2 at 3.69 Å)", "Y2": "4 Cu at 3.12 Å, 4 Sc (2 at 3.37 and 2 at 3.75 Å) and 6 Y (2 at 3.42, 2 at 3.52 and 2 at 3.69 Å)", "Sc": "2 Cu at 2.69 Å (82° apart), 8 Y (4 at 3.29, 2 at 3.37 and 2 at 3.75 Å) and 2 Sc at 3.52 Å", "Cu": "2 Sc at 2.69 Å (82° apart) and 6 Y (2 at 2.97 and 4 at 3.12 Å)"}, "shortest_distances_of_other_pairs_Å": {"Cu–Cu": 3.52}, "lowest_mixture_of_other_formulas": [{"formula": "Sc2Cu", "space_group": "Pnma", "share_of_atoms": 0.375, "formation_energy_eV_per_atom": -0.205, "structure_is_by_analogy": true}, {"formula": "Y", "share_of_atoms": 0.375}, {"formula": "YCu", "space_group": "Pnma", "share_of_atoms": 0.25, "formation_energy_eV_per_atom": -0.242, "structure_is_from": "the Materials Project"}], "energy_above_that_mixture_meV_per_atom": 80}, "notes_on_the_results": {"notes": ["No lower state came from starting with parallel or opposed spins."]}, "run_times": {"relaxation_and_ground_state": ["The learned potential PET-MAD, first guess at the structure, which DFT may not use (4 atoms): 16 s on 4 vCPUs (AMD EPYC).", "r²SCAN single point, 11 runs: from 8 s (4 atoms, 120 k-points, spin-polarised) to 67 s (8 atoms, 240 k-points, spin-polarised, light settings) on 4 vCPUs, summing to 4.9 min.", "r²SCAN single point, 4 runs (8 atoms, spin-polarised, light settings): from 11 s (240 k-points) to 30 s (288 k-points) on 16 vCPUs, summing to 78 s.", "r²SCAN relaxation (4 atoms, 432 k-points, 5 steps): 16 s on 4 vCPUs (AMD EPYC).", "r²SCAN relaxation (4 atoms, 2,560 k-points, 6 steps): 39 s on 16 vCPUs (Intel Xeon).", "r²SCAN single point with band energies (4 atoms, 480 k-points, bands at 408 k-points): 29 s on 4 vCPUs (Intel Xeon).", "Together these used 55 vCPU-minutes."]}}